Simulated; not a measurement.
{"series": "RhH* → Rh* + H*, on the clean faces of conductors", "what_changes": "the face", "about": "These values are gathered from the members' own records, and the series may have further members that aren't given here. A pair of members is compared in the methods that have both. The methods disagree on it if two put it in opposite orders, each by more than any stated margin, and it's otherwise too close to tell if one is within that margin. Signs are counted likewise. A percentage is null where the mean size is within the margin. Agreement between methods doesn't show that they're right.", "quantities": [{"quantity": "the reaction's energy, in eV", "methods_and_checks": ["Plane-wave PAW DFT. rev-vdW-DF2 made the structures and vibrations, from starts that learned potentials proposed, and r²SCAN+rVV10, optB88-vdW and RPBE are single points on those structures. optB88-vdW is close kin to rev-vdW-DF2, so their agreement shows little, and RPBE has no dispersion, so it binds large fragments too weakly. A star marks what is adsorbed. Each fragment is alone in its cell on a clean face, where a film that grows is crowded and rough. Energies are electronic, with no zero-point energy unless they say so. Against 9 binding energies of H, O and small molecules on Ru, Rh and Ir, derived from measurements, the mean absolute error was 0.33 eV (29% of the mean size) in rev-vdW-DF2, 0.49 (43%) in r²SCAN+rVV10, 0.33 (29%) in optB88-vdW and 0.29 (25%) in RPBE. In rev-vdW-DF2, all of them were too strong. RPBE's error is mostly that of NH₃ and two alkanes, which it binds too weakly or not at all. In rev-vdW-DF2, 7 differences between them of over 0.2 eV (0.61 on average) were 25% off, and 100% had the right sign. So rev-vdW-DF2 missed our pass mark (0.2 eV and 25%, with differences under 50% off and 85% right in sign). Trends between faces are barely tested. No measured case had a halogen, a precursor or a large ligand, or was on Mo or a compound. In all 26 whole reactions that were checked against tabulated enthalpies (of metal halides, carbonyls and RuO₄), all four methods put the way from the gaseous precursor to the film too far uphill, by a mean 1.6 to 1.9 eV a molecule (47% to 57% of the mean size). Their spread doesn't show this error, and how it's shared among the steps is unknown."], "members": [{"member": "MnP-type RhSi(011)", "rev-vdW-DF2": 0.18, "r²SCAN+rVV10": 0.2, "optB88-vdW": 0.1, "RPBE": 0.07}, {"member": "Rh(111)", "rev-vdW-DF2": 0.03, "r²SCAN+rVV10": 0.04, "optB88-vdW": 0.06, "RPBE": 0.09}, {"member": "RhAl(110)", "rev-vdW-DF2": 0.01, "r²SCAN+rVV10": -0.03, "optB88-vdW": 0.02, "RPBE": -0.01}], "agreement": {"margin": 0.05, "all methods but RPBE": {"on_each_member's_sign": {"agree": 1, "disagree": 0, "too_close_to_tell": 2}, "on_each_pair's_order": {"agree": 1, "disagree": 0, "too_close_to_tell": 2}}, "all methods": {"on_each_member's_sign": {"agree": 1, "disagree": 0, "too_close_to_tell": 2}, "on_each_pair's_order": {"agree": 1, "disagree": 0, "too_close_to_tell": 2}}, "r²SCAN+rVV10 against rev-vdW-DF2": {"on_each_member's_sign": {"agree": 1, "disagree": 0, "too_close_to_tell": 2}, "on_each_pair's_order": {"agree": 2, "disagree": 0, "too_close_to_tell": 1}, "mean_difference": -0.00333, "mean_absolute_difference_as_percent_of_the_mean_size": 31.8, "mean_absolute_difference_in_changes_between_members_as_percent_of_their_mean_size": 35.3}, "optB88-vdW against rev-vdW-DF2": {"on_each_member's_sign": {"agree": 1, "disagree": 0, "too_close_to_tell": 2}, "on_each_pair's_order": {"agree": 1, "disagree": 0, "too_close_to_tell": 2}, "mean_difference": -0.0133, "mean_absolute_difference_as_percent_of_the_mean_size": 54.5, "mean_absolute_difference_in_changes_between_members_as_percent_of_their_mean_size": 64.7}, "RPBE against rev-vdW-DF2": {"on_each_member's_sign": {"agree": 1, "disagree": 0, "too_close_to_tell": 2}, "on_each_pair's_order": {"agree": 1, "disagree": 0, "too_close_to_tell": 2}, "mean_difference": -0.0233, "mean_absolute_difference_as_percent_of_the_mean_size": 86.4, "mean_absolute_difference_in_changes_between_members_as_percent_of_their_mean_size": 100.0}}}, {"quantity": "the barrier, as the rise from the reactants to the highest of them, the top and the products, in eV", "methods_and_checks": ["Plane-wave PAW DFT. rev-vdW-DF2 made the structures and vibrations, from starts that learned potentials proposed, and r²SCAN+rVV10, optB88-vdW and RPBE are single points on those structures. optB88-vdW is close kin to rev-vdW-DF2, so their agreement shows little, and RPBE has no dispersion, so it binds large fragments too weakly. A star marks what is adsorbed. Each fragment is alone in its cell on a clean face, where a film that grows is crowded and rough. Energies are electronic, with no zero-point energy unless they say so. Against 15 barriers of small molecules on Ru, Rh, Ir and NiAl, derived from measurements (three are those of functionals that match molecular beams, one of them RPBE), the mean absolute error was 0.41 eV (46% of the mean size) in rev-vdW-DF2, 0.50 (55%) in r²SCAN+rVV10, 0.35 (39%) in optB88-vdW and 0.16 (18%) in RPBE. On average rev-vdW-DF2 put the 7 from the gas 0.56 eV (77%) too low, the 5 splittings on the surface 0.29 eV (31%) too low and the 3 recombinations 0.28 eV (22%) too high. In rev-vdW-DF2, 29 differences between them of over 0.2 eV (0.87 on average) were 58% off, and 86% had the right sign. So rev-vdW-DF2 missed our pass mark (0.2 eV and 25%, with differences under 50% off and 85% right in sign). RPBE met it. Trends between faces are barely tested. No measured case had a halogen, a precursor or a large ligand, or was on Mo or a silicide. In all 26 whole reactions that were checked against tabulated enthalpies (of metal halides, carbonyls and RuO₄), all four methods put the way from the gaseous precursor to the film too far uphill, by a mean 1.6 to 1.9 eV a molecule (47% to 57% of the mean size). Their spread doesn't show this error, and how it's shared among the steps is unknown."], "members": [{"member": "MnP-type RhSi(011)", "rev-vdW-DF2": 0.64, "r²SCAN+rVV10": 0.74, "optB88-vdW": 0.59, "RPBE": 0.56}, {"member": "Rh(111)", "rev-vdW-DF2": 0.23, "r²SCAN+rVV10": 0.26, "optB88-vdW": 0.26, "RPBE": 0.28}, {"member": "RhAl(110)", "rev-vdW-DF2": 0.14, "r²SCAN+rVV10": 0.11, "optB88-vdW": 0.15, "RPBE": 0.14}], "agreement": {"margin": 0.05, "all methods but RPBE": {"on_each_member's_sign": {"agree": 3, "disagree": 0}, "on_each_pair's_order": {"agree": 3, "disagree": 0}}, "all methods": {"on_each_member's_sign": {"agree": 3, "disagree": 0}, "on_each_pair's_order": {"agree": 3, "disagree": 0}}, "r²SCAN+rVV10 against rev-vdW-DF2": {"on_each_member's_sign": {"agree": 3, "disagree": 0}, "on_each_pair's_order": {"agree": 3, "disagree": 0}, "mean_difference": 0.0333, "mean_absolute_difference_as_percent_of_the_mean_size": 15.8, "mean_absolute_difference_in_changes_between_members_as_percent_of_their_mean_size": 26.0}, "optB88-vdW against rev-vdW-DF2": {"on_each_member's_sign": {"agree": 3, "disagree": 0}, "on_each_pair's_order": {"agree": 3, "disagree": 0}, "mean_difference": -0.00333, "mean_absolute_difference_as_percent_of_the_mean_size": 8.9, "mean_absolute_difference_in_changes_between_members_as_percent_of_their_mean_size": 16.0}, "RPBE against rev-vdW-DF2": {"on_each_member's_sign": {"agree": 3, "disagree": 0}, "on_each_pair's_order": {"agree": 3, "disagree": 0}, "mean_difference": -0.01, "mean_absolute_difference_as_percent_of_the_mean_size": 12.9, "mean_absolute_difference_in_changes_between_members_as_percent_of_their_mean_size": 26.0}}}]}